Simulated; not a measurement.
{"what": "Modifying a surface, as before an etch: added Br, on bare CoSi₂(111), ending in a Si–Co–Si trilayer", "coverage": "18 Br atoms in the cell, which is 16.4 per nm², or 2 for each (1×1) cell of the unreconstructed face", "series": "The coverage changes, through 1, 4, 9, 14 and 18 in the cell.", "method": "Plane-wave PAW DFT in our DFT code, with a smooth cutoff centred on 570 eV, a shifted 3×3 mesh, a dipole correction, and Gaussian smearing of 0.2 eV, extrapolated to zero. Slabs and gases were relaxed in r²SCAN+rVV10. RPBE and rev-vdW-DF2 are single points on the r²SCAN+rVV10 structures and lattice, and of those only rev-vdW-DF2 has dispersion. The cell keeps the untreated lattice, so a modified layer can be strained. Energies have no zero-point, thermal or spin–orbit terms, and none is a barrier. Each slab's energy had a search for lower electronic states, spin-polarised ones included. Each gas is the lowest of a few shapes, in each functional's own lowest spin, which needn't be the measured ground state.", "starting_surface": "Co₂₇Si₅₄, over 109.8 Å². The slab was cut from the bulk crystal, with 3 Si–Co–Si trilayers. The lowest is held at the bulk's places.", "search": "Basin hopping with short anneals, on the learned potentials PET-MAD-XS and PET-MAD-S (1.6), which have no spin, tried 21,350 structures, with the added atoms on the surface, in its bonds and beneath it. From the lowest, 200 more were tried on another learned potential. In at least one round the lowest there didn't count, as part of its layer had come off or stood too high. The lowest structures at a neighbouring coverage (after a further search) and with other added elements were also tried here, first on a learned potential. The surface's own atoms could move, but none was added or lost. A structure didn't count if a molecule had come off, if two like added atoms had bonded, if one lay among the held atoms, or if it stood over 6 Å above the starting top. DFT calculated 17 of them and relaxed 6, with PET-MAD-S choosing the optimiser's steps. DFT ranked them without spin, apart from the few that had a search for lower states, and then tried 1 of the others again with spin. The lowest in this cell needn't be the real surface's form, nor one that it can reach.", "known_errors": "This surface's values haven't been checked against measurements. On elemental metals, r²SCAN+rVV10 overbound 14 measured adatoms by a mean 12% of their bonds (0.41 eV), and RPBE erred by 5%. Against nine measured enthalpies of reactions among main-group gases, the bare electronic energies were off by a mean 2% (0.16 eV) in r²SCAN+rVV10, 8% in RPBE, 5% in rev-vdW-DF2 and 2% in HSE06. Against four of tungsten's fluorides, which also lack spin–orbit coupling, r²SCAN+rVV10 overbound by a mean 7% (0.9 eV). Removal energies haven't been checked against measurements, and aren't etch rates. They can jump by several eV between coverages, with how well the hole heals. Of about 1,600 whose remaining atoms another calculation also reached, a fifth were over 10% lower with the rest in its lowest known form. RPBE's removal energies can be far below the others'. In one test each on Si, TiN and HfO₂, relaxing the slabs in RPBE at its own volume raised them by 1, 5 and 19% (up to 0.65 eV), which closed under a fifth of that difference. A second search, twice as hard and from another seed, ended over 0.05 eV a cell above or below the first in 3 of 78 plain overlayers, and in 33 of 76 rebuilt layers. Those 33 differed by a median 3% of the mean reaction energy (0.04 eV), and four by over 10%. On the same structures and one k-point, VASP differed from our DFT code by a mean 0.7% in both 173 reaction energies (0.01 eV) and 100 removal energies (0.03 eV). Lower structures can still have been missed. A rebuilt layer's shift of levels depends on the structure that its search ended in, which all the methods share. In 76 such layers a second search moved it by a mean 22% (0.24 eV) in r²SCAN+rVV10, and by up to 2 eV, with a change of sign. It moved 78 plain overlayers' shifts by a mean 4%, and seven of those by 0.05 to 0.5 eV. ", "doubts": ["Some of these results are doubtful; see the notes after them."], "lowest_structure_in_r²SCAN+rVV10": "Back bonds broken in the cell: 18. Added atoms that lie beneath a neighbour: 0. Atoms other than H, N, O, S and halogens that lie over 1.2 Å from the starting places that they best match: 6 Si (up to 4.8 Å; 6 lifted by over 1.5 Å, and at most 4.3). New bonds among the surface's own atoms: 6 Si–Si.", "reaction_energies_eV (negative is downhill)": [{"reaction": "1/2 Br₂(g) → Br(surface)", "mean_from_the_starting_surface": {"r²SCAN+rVV10": -1.23, "RPBE": -0.71, "rev-vdW-DF2": -1.09}, "methods_on_its_sign": "they agree", "mean_from_14_to_18_in_the_cell": {"r²SCAN+rVV10": -0.34, "RPBE": 0.05, "rev-vdW-DF2": -0.28}}, {"reaction": "Br(g) → Br(surface)", "mean_from_the_starting_surface": {"r²SCAN+rVV10": -2.4, "RPBE": -1.82, "rev-vdW-DF2": -2.33}, "methods_on_its_sign": "they agree"}, {"reaction": "HBr(g) → Br(surface) + 1/2 H₂(g)", "mean_from_the_starting_surface": {"r²SCAN+rVV10": -0.71, "RPBE": -0.23, "rev-vdW-DF2": -0.64}, "methods_on_its_sign": "they agree"}], "taking_off_an_atom": {"about": "The energy to take one atom of the surface into the gas, alone or with ligands from within 5 Å. PET-MAD-S ranked up to 12 unlike atoms that have enough within that reach, mostly with only their own and the nearest others, and DFT relaxed what the easiest of those left behind. That had no further search, so each value is an upper bound on its reaction's energy in this cell. A lone atom was taken from a modified site. Bonds and moves are net changes, since a like atom can drop into the hole. Only these products were tried.", "from_this_surface": [{"leaves_as": "Co(g)", "its_unpaired_electrons_in_r²SCAN+rVV10": 3, "energy_eV": {"r²SCAN+rVV10": 5.59, "RPBE": 5.09, "rev-vdW-DF2": 5.94}, "methods_on_the_sign": "they agree", "bonds_cut": {"Co–Si": 5, "Co–Br": 2}, "atoms_tried": 3, "largest_move_of_the_rest_Å": 0.37, "doubts": ["Some of these results are doubtful; see the notes after them."], "notes_on_the_results": {"doubts": ["It's magnetic in r²SCAN+rVV10 (3.3 μB over all atoms) but hardly or not at all in RPBE, so that may be r²SCAN's known excess of magnetism."]}}, {"leaves_as": "CoBr₃(g)", "its_unpaired_electrons_in_r²SCAN+rVV10": 4, "energy_eV": {"r²SCAN+rVV10": 5.12, "RPBE": 2.91, "rev-vdW-DF2": 5.21}, "methods_on_the_sign": "they agree", "bonds_cut": {"Co–Si": 5, "Co–Br": 3, "Si–Br": 2}, "net_bonds_gained_by_the_rest": {"Co–Br": -1}, "its_ligands": "It had 1 of its 3 ligands, and took 2 from other atoms.", "atoms_tried": 3, "largest_move_of_the_rest_Å": 2.17, "doubts": ["Some of these results are doubtful; see the notes after them."], "notes_on_the_results": {"doubts": ["It's magnetic in r²SCAN+rVV10 (4.7 μB over all atoms) but hardly or not at all in rev-vdW-DF2, so that may be r²SCAN's known excess of magnetism.", "In RPBE the program warned of: unconfirmed state.", "In rev-vdW-DF2 the program warned of: unconfirmed state."]}}, {"leaves_as": "SiBr₄(g)", "its_unpaired_electrons_in_r²SCAN+rVV10": 0, "energy_eV": {"r²SCAN+rVV10": 0.88, "RPBE": -1.89, "rev-vdW-DF2": 0.5}, "methods_on_the_sign": "they disagree, though the two with dispersion agree", "bonds_cut": {"Si–Br": 1, "Si–Si": 1}, "net_bonds_gained_by_the_rest": {"Co–Si": 1, "Co–Br": -3}, "its_ligands": "It had 3 of its 4 ligands, and took 1 from other atoms.", "atoms_tried": 2, "largest_move_of_the_rest_Å": 3.05, "doubts": ["Some of these results are doubtful; see the notes after them."], "notes_on_the_results": {"doubts": ["It's magnetic in r²SCAN+rVV10 (5.5 μB over all atoms) but hardly or not at all in RPBE, so that may be r²SCAN's known excess of magnetism."]}}], "from_the_starting_surface": [{"leaves_as": "Co(g)", "its_unpaired_electrons_in_r²SCAN+rVV10": 3, "energy_eV": {"r²SCAN+rVV10": 6.18, "RPBE": 5.77, "rev-vdW-DF2": 6.63}, "methods_on_the_sign": "they agree", "bonds_cut": {"Co–Si": 7}, "atoms_tried": 1, "largest_move_of_the_rest_Å": 0.15}]}, "the_modified_layer": {"about": "All in r²SCAN+rVV10, as means over each group. For the surface's own atoms, two numbers are the values before and after the modification. Bonds are judged by distance. A back bond joins two of the starting surface's atoms, other than H and terminal groups, and counts as broken once it's 25% longer or another atom has gone into it. ICOHP (more negative for a stronger covalent bond, and not a bond energy) and the bond order ICOBI come from our DFT code's own, still provisional projection, and compare only between bonds of the same elements. Bader's charges are left out where their basins are in doubt. Löwdin's depend on the projection, and show only trends.", "added_atoms": [{"atoms": "12 Br, bonded to 1 Si", "height_over_those_Å": 0.72, "Bader_charge_e": -0.67, "Löwdin_charge_e": -0.14, "Br–Si": {"length_Å": 2.207, "ICOHP_eV": -6.45, "ICOBI": 0.92}}, {"atoms": "3 Br, bonded to 3 Co", "height_over_those_Å": 1.65, "Bader_charge_e": -0.45, "Löwdin_charge_e": -0.21, "Br–Co": {"length_Å": 2.508, "range_Å": [2.41, 2.67], "ICOHP_eV": -1.51, "ICOBI": 0.24}}, {"atoms": "3 Br, bonded to 1 Co and 1 Si", "height_over_those_Å": 1.0, "Bader_charge_e": -0.62, "Löwdin_charge_e": -0.12, "Br–Co": {"length_Å": 2.649, "ICOHP_eV": -0.96, "ICOBI": 0.14}, "Br–Si": {"length_Å": 2.283, "ICOHP_eV": -5.32, "ICOBI": 0.78}}], "lowest_and_highest_added_atom_over_the_starting_top_Å": [0.73, 5.76], "mean_distance_to_the_nearest_like_added_atom_Å": {"Br": 3.38}, "the_surface's_atoms": [{"atoms": "6 Co, bonded to 1 Br of the added atoms", "rise_Å": -0.41, "Bader_charge_e": [-1.02, -0.42], "change_of_Löwdin_charge_e": 0.11, "size_of_the_Hirshfeld_moment_μB": [0, 0.44], "back_bonds_an_atom": {"before": 7.0, "kept": 5.0, "broken": 2.0}, "kept_back_bonds": {"to": "Si", "length_Å": [2.296, 2.312], "ICOHP_eV": [-1.91, -2.11], "ICOBI": [0.317, 0.386]}}, {"atoms": "3 Co, bonded to 2 Br of the added atoms", "rise_Å": 0.01, "Bader_charge_e": [-1.02, -0.48], "change_of_Löwdin_charge_e": 0.08, "size_of_the_Hirshfeld_moment_μB": [0, 0.26], "back_bonds_an_atom": {"before": 7.0, "kept": 5.0, "broken": 2.0}, "kept_back_bonds": {"to": "Si", "length_Å": [2.296, 2.317], "ICOHP_eV": [-1.9, -2.08], "ICOBI": [0.317, 0.397]}}, {"atoms": "3 lifted Si, bonded to 2 Br of the added atoms", "rise_Å": 2.11, "Bader_charge_e": [0.41, 1.13], "change_of_Löwdin_charge_e": 0.48, "back_bonds_an_atom": {"before": 3.0, "kept": 0.0, "broken": 3.0, "new": {"Si": 2.0}}}, {"atoms": "3 lifted Si, bonded to 3 Br of the added atoms", "rise_Å": 4.28, "Bader_charge_e": [0.41, 1.97], "change_of_Löwdin_charge_e": 0.76, "back_bonds_an_atom": {"before": 3.0, "kept": 0.0, "broken": 3.0, "new": {"Si": 1.0}}}], "broken_back_bonds_in_the_cell": 18, "the_cell's_net_and_summed_absolute_moments_μB": {"after": [3.14, 4.2]}}, "levels_eV": {"work_function_before_and_after": {"r²SCAN+rVV10": [5.33, 5.08], "RPBE": [5.05, 4.86], "rev-vdW-DF2": [5.3, 5.14]}, "its_change": {"r²SCAN+rVV10": -0.25, "RPBE": -0.19, "rev-vdW-DF2": -0.16}}, "other_structures": {"others_that_r²SCAN+rVV10_relaxed_to_within_0.01_to_0.2_eV_a_cell": 1, "some_with_other_sites_or_bonds (which needn't be the next lowest)": [{"r²SCAN+rVV10_energy_above_this_one_eV_a_cell": 0.33, "added_atoms": "9 Br bonded to 1 Co and 1 Si; 9 Br bonded to 1 Si. Broken bonds of the surface's own: 18. New ones: 6."}]}, "structure": {"about": "Relaxed in r²SCAN+rVV10, in Cartesian Å, and without its 36 deepest atoms.", "cell": [[11.259, 0.0, 0.0], [-5.629, 9.75, 0.0], [0.0, 0.0, 27.0]], "added": ["Br 5.26 4.54 15.35", "Br -0.37 1.29 15.35", "Br -0.37 7.79 15.35", "Br -1.46 4.53 14.50", "Br 4.17 1.28 14.50", "Br 4.17 7.78 14.50", "Br -3.65 8.23 14.05", "Br 1.98 4.98 14.05", "Br 7.61 1.73 14.05", "Br 7.12 5.10 12.31", "Br 1.49 1.85 12.31", "Br 1.49 8.35 12.31", "Br -1.32 6.33 11.32", "Br 4.31 3.08 11.32", "Br 4.31 9.58 11.32", "Br 1.74 5.49 10.32", "Br 7.36 2.24 10.32", "Br -3.89 8.74 10.32"], "others": ["Si -1.57 8.92 13.87", "Si 4.06 5.67 13.87", "Si 9.69 2.42 13.87", "Si 5.00 5.22 11.70", "Si -0.63 1.97 11.70", "Si -0.63 8.47 11.70", "Si -0.54 9.04 9.40", "Si 5.09 5.79 9.40", "Si -0.54 2.54 9.40", "Co -0.21 6.69 8.94", "Co 5.42 3.44 8.94", "Co 11.05 0.19 8.94", "Co 1.27 3.93 8.55", "Co 6.90 0.68 8.55", "Co 6.90 7.18 8.55", "Co 3.02 0.01 8.50", "Co 3.02 6.51 8.50", "Co 8.65 3.26 8.50", "Si 1.49 8.15 8.26", "Si 7.12 4.90 8.26", "Si 1.49 1.65 8.26", "Si 4.76 1.37 8.17", "Si 4.76 7.87 8.17", "Si -0.87 4.62 8.17", "Si 3.58 4.29 8.00", "Si 9.21 1.04 8.00", "Si -2.05 7.54 8.00", "Si -0.04 6.56 6.66", "Si 5.59 3.31 6.66", "Si 11.22 0.06 6.66", "Si 1.89 3.28 6.44", "Si 7.52 0.03 6.44", "Si -3.74 6.53 6.44", "Si -1.87 9.67 6.41", "Si 3.76 6.42 6.41", "Si 9.39 3.17 6.41", "Co 1.87 1.07 5.98", "Co 1.87 7.57 5.98", "Co 7.50 4.32 5.98", "Co -0.01 4.37 5.97", "Co 5.62 1.12 5.97", "Co 5.62 7.62 5.97", "Co -1.86 7.55 5.75", "Co 3.77 4.30 5.75", "Co 9.40 1.05 5.75"]}, "notes_on_the_results": {"doubts": ["It's magnetic in r²SCAN+rVV10 (4.2 μB over all atoms) but hardly or not at all in RPBE, so that may be r²SCAN's known excess of magnetism."]}, "run_times": ["r²SCAN+rVV10 relaxation of the starting surface in our DFT code, with other functionals' single points (81 atoms): 1,165 s on 16 vCPUs (AMD EPYC).", "r²SCAN+rVV10 relaxations of a gas in our DFT code, with other functionals' single points, 7 runs (1 to 5 atoms): 29 to 4,945 s each on 8 vCPUs (AMD EPYC, Intel Xeon).", "relaxations with the treatment undone, on the learned potential PET-MAD-S (1.6): 31 s on 32 vCPUs (AMD EPYC).", "r²SCAN+rVV10 relaxations of the surfaces that products leave behind, in our DFT code, with other functionals' single points, 2 runs (80 to 95 atoms): 651 to 17,939 s each on 32 vCPUs (Intel Xeon).", "basin hopping on the learned potentials PET-MAD-XS and PET-MAD-S (1.6), 3 runs (99 atoms): 2,616 to 6,397 s each on 16 vCPUs (AMD EPYC).", "random changes to structures, with no calculation: 5 s on 4 vCPUs (AMD EPYC).", "relaxations with a learned potential, and not DFT, 2 runs (99 atoms): 2 to 21 s each on one shared H100.", "r²SCAN+rVV10 relaxations of a coverage's candidates in our DFT code, with other functionals' single points, 2 runs (99 atoms): 1,904 to 4,944 s each on 32 vCPUs (Intel Xeon)."]}